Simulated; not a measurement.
{"formula": "Cs3SrMg2H9", "space_group": "P-3m1", "property": "band gap", "method": {"name": "HSE06, without phonons or spin–orbit coupling, but for the values that name the coupling", "program": "dft", "known_error": "In our tests on 150 semiconductors to which it gave 1 to 4 eV, HSE06 missed the measured gap by 0.3 eV on average, and was up to about 1 eV too narrow in ionic ones."}, "notes": ["HSE06's band edges were sought on its k-mesh, at points where the ground state's bands lie at or near their edges, and where its own levels pointed to a narrower gap. So a place that symmetry doesn't fix is usually taken from those bands, and is only rough.", "Coordinates of k are in the reciprocal axes of the conventional cell."], "values": {"band_gap_eV": 3.91, "gap_type": "indirect", "valence_top_at": "near k = (0.36, 0, 0.29)", "conduction_bottom_at": "A", "least_direct_gap_eV": 3.97, "least_direct_gap_at": "A", "band_gap_with_spin_orbit_eV": 3.91}, "structure": {"cell": {"a": 6.235, "c": 7.659}, "sites": [["Cs", "1a", 0, 0, 0], ["Cs", "2d", "1/3", "2/3", 0.3246], ["Sr", "1b", 0, 0, 0.5], ["Mg", "2d", "1/3", "2/3", 0.8388], ["H", "3e", 0.5, 0, 0], ["H", "6i", 0.1826, 0.8174, 0.6886]], "relaxed_in": "r²SCAN", "starting_structure": "a calculated one from the Alexandria database"}, "ground_state": {"method": "r²SCAN", "program": "dft", "energy_above_hull_meV_per_atom": 47, "band_gap_eV": 3.52, "magnetic_order": "none"}, "notes_on_the_results": {"notes": ["Spin–orbit coupling doesn't change the gap in r²SCAN on this structure, and so is taken not to change HSE06's."]}, "run_times": {"this_property": ["HSE06 single point with band energies (15 atoms, 18 k-points, bands at 3 k-points): 6 s on 16 vCPUs (AMD EPYC).", "r²SCAN+SOC single point with band energies (15 atoms, 36 k-points, with a search for the band edges over many further k-points): 12 s on 16 vCPUs (Intel Xeon).", "Together these used 4.8 vCPU-minutes.", "Of these, the runs added for a study of the band edges with spin–orbit coupling (methods run: r²SCAN+SOC) used 3.2 vCPU-minutes.", "A calculation may also rest on runs that weren't added for it."]}}